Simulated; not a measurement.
{"formula": "SrYCuSeS2", "space_group": "Cmcm", "property": "infrared spectrum", "method": {"name": "r²SCAN, from the harmonic vibrations at Γ and the Born charges", "program": "dft", "known_error": "In our tests of r²SCAN on 200 measured infrared and Raman lines of 41 crystals, half of the frequencies were within 1.6% and nine in ten within 7%, soft ones worst, but no intensity was compared with a measurement."}, "notes": ["By symmetry, the optical modes are 5Ag + 4B1g + B2g + 5B3g, seen in Raman spectra alone; 6B1u + 6B2u + 4B3u, seen in infrared spectra alone; and 2Au, seen in neither.", "Only a few kinds of bond are examined in naming a mode's motion, so it may also stretch others.", "The lines are at their harmonic, transverse frequencies. Stability away from Γ wasn't calculated. Intensities are areas, averaged over directions and for a mole of the formula as it's written. A relative one has the largest as 100, and is null where symmetry forbids the line. Brackets give the direction of the field that is absorbed. Only the main shares of the kinetic energy are given.", "The remaining notes are on the crystal's structure and ground state.", "r²SCAN puts Cu's and Ag's filled d levels too high, so such a compound's gap is typically 0.6 to 1.1 eV too narrow, and can close."], "structure": {"cell": {"a": 3.974, "b": 13.28, "c": 10.52}, "sites": [["Sr", "4c", 0, 0.2379, 0.25], ["Y", "4a", 0, 0, 0], ["Cu", "4c", 0, 0.5276, 0.25], ["Se", "4c", 0, 0.9156, 0.25], ["S", "8f", 0, 0.3689, 0.5734]], "relaxed_in": "r²SCAN", "starting_structure": "a calculated one from the Open Quantum Materials Database"}, "values": {"infrared_active_lines": 16, "strongest_line_cm-1": 205, "its_intensity_km_per_mol": 642, "total_intensity_km_per_mol": 1958, "highest_polar_longitudinal_frequency_cm-1": 305, "lines": [{"frequency_cm-1": 49, "symmetry": "B1u (∥ c)", "relative_intensity": 3, "raman_active": false, "kinetic_energy": "Sr 47%, Y 27%"}, {"frequency_cm-1": 63, "symmetry": "B1g", "relative_intensity": null, "raman_active": true, "kinetic_energy": "Cu 43%, Se 28%, Sr 27%"}, {"frequency_cm-1": 70, "symmetry": "Ag", "relative_intensity": null, "raman_active": true, "kinetic_energy": "Cu 40%, Sr 28%, Se 24%"}, {"frequency_cm-1": 73, "symmetry": "B3g", "relative_intensity": null, "raman_active": true, "kinetic_energy": "Sr 74%"}, {"frequency_cm-1": 79, "symmetry": "Au", "relative_intensity": null, "raman_active": false, "kinetic_energy": "Y 76%, S 24%"}, {"frequency_cm-1": 86, "symmetry": "B3u (∥ a)", "relative_intensity": 1, "raman_active": false, "kinetic_energy": "Cu 50%, Y 33%"}, {"frequency_cm-1": 104, "symmetry": "B1g", "relative_intensity": null, "raman_active": true, "kinetic_energy": "Sr 64%, Cu 34%"}, {"frequency_cm-1": 106, "symmetry": "B1u (∥ c)", "relative_intensity": 9, "raman_active": false, "kinetic_energy": "Cu 53%, Y 20%"}, {"frequency_cm-1": 108, "symmetry": "B3g", "relative_intensity": null, "raman_active": true, "kinetic_energy": "Cu 69%, Sr 20%"}, {"frequency_cm-1": 109, "symmetry": "B3u (∥ a)", "relative_intensity": 0, "raman_active": false, "kinetic_energy": "Sr 68%, Y 21%"}, {"frequency_cm-1": 111, "symmetry": "B2u (∥ b)", "relative_intensity": 7, "raman_active": false, "kinetic_energy": "Cu 53%, Y 19%"}, {"frequency_cm-1": 126, "symmetry": "Ag", "relative_intensity": null, "raman_active": true, "kinetic_energy": "Sr 66%, Cu 28%"}, {"frequency_cm-1": 128, "symmetry": "B1u (∥ c)", "relative_intensity": 2, "raman_active": false, "kinetic_energy": "Y 45%, S 26%, Sr 25%"}, {"frequency_cm-1": 141, "symmetry": "B2u (∥ b)", "relative_intensity": 22, "raman_active": false, "kinetic_energy": "Sr 60%, Y 24%"}, {"frequency_cm-1": 158, "symmetry": "B2u (∥ b)", "relative_intensity": 0, "raman_active": false, "kinetic_energy": "Y 54%, Se 22%"}, {"frequency_cm-1": 161, "symmetry": "B1g", "relative_intensity": null, "raman_active": true, "kinetic_energy": "Se 70%, Cu 23%"}, {"frequency_cm-1": 162, "symmetry": "B3u (∥ a)", "relative_intensity": 21, "raman_active": false, "kinetic_energy": "Se 69%, Cu 22%"}, {"frequency_cm-1": 167, "symmetry": "B3g", "relative_intensity": null, "raman_active": true, "kinetic_energy": "Se 96%"}, {"frequency_cm-1": 174, "symmetry": "Ag", "relative_intensity": null, "raman_active": true, "kinetic_energy": "Se 71%, Cu 24%"}, {"frequency_cm-1": 179, "symmetry": "B1u (∥ c)", "relative_intensity": 56, "raman_active": false, "kinetic_energy": "Y 49%, Se 48%"}, {"frequency_cm-1": 191, "symmetry": "B2u (∥ b)", "relative_intensity": 10, "raman_active": false, "kinetic_energy": "Se 49%, Y 40%"}, {"frequency_cm-1": 199, "symmetry": "Au", "relative_intensity": null, "raman_active": false, "kinetic_energy": "S 76%, Y 24%"}, {"frequency_cm-1": 205, "symmetry": "B3u (∥ a)", "relative_intensity": 100, "raman_active": false, "kinetic_energy": "S 74%, Y 21%"}, {"frequency_cm-1": 212, "symmetry": "B2g", "relative_intensity": null, "raman_active": true, "kinetic_energy": "S 100%"}, {"frequency_cm-1": 217, "symmetry": "B1g", "relative_intensity": null, "raman_active": true, "kinetic_energy": "S 96%"}, {"frequency_cm-1": 222, "symmetry": "B1u (∥ c)", "relative_intensity": 34, "raman_active": false, "kinetic_energy": "S 64%, Y 25%"}, {"frequency_cm-1": 246, "symmetry": "B3g", "relative_intensity": null, "raman_active": true, "kinetic_energy": "S 82%"}, {"frequency_cm-1": 257, "symmetry": "B1u (∥ c)", "relative_intensity": 0, "raman_active": false, "kinetic_energy": "S 70%, Cu 17%", "motion": "stretches Cu–S"}, {"frequency_cm-1": 262, "symmetry": "B2u (∥ b)", "relative_intensity": 32, "raman_active": false, "kinetic_energy": "S 69%, Y 21%"}, {"frequency_cm-1": 268, "symmetry": "Ag", "relative_intensity": null, "raman_active": true, "kinetic_energy": "S 91%", "motion": "stretches Cu–S"}, {"frequency_cm-1": 271, "symmetry": "B3g", "relative_intensity": null, "raman_active": true, "kinetic_energy": "S 89%", "motion": "stretches Cu–S"}, {"frequency_cm-1": 274, "symmetry": "Ag", "relative_intensity": null, "raman_active": true, "kinetic_energy": "S 96%"}, {"frequency_cm-1": 285, "symmetry": "B2u (∥ b)", "relative_intensity": 5, "raman_active": false, "kinetic_energy": "S 78%, Y 18%"}]}, "ground_state": {"method": "r²SCAN", "program": "dft", "energy_above_hull_meV_per_atom": 16, "magnetic_order": "none"}, "notes_on_the_results": {"notes": ["The Born charges, as means over directions and each element's atoms, are 2.77 for Sr, 3.71 for Y, 0.33 for Cu, −2.19 for Se and −2.31 for S. A line's dipole needn't follow from the mean Born charges, since their principal values run from 2.24 to 3.41 for Sr, from 2.14 to 4.67 for Y, from −2.76 to −1.85 for Se and from −2.74 to −1.70 for S."]}, "run_times": {"this_property": ["r²SCAN DFPT Γ-point phonons, permittivity and Born charges with their ground state (12 atoms, 81 k-points, further k-points of its own for the field's response): 90 s on 16 vCPUs (Intel Xeon)."]}}